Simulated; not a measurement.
{"formula": "ZrSe3", "space_group": "P2_1/m", "property": "Seebeck coefficient against doping and temperature", "of": {"carriers": "electrons"}, "method": {"name": "Boltzmann equation at a constant relaxation time, on HSE06's bands with spin–orbit coupling, as our own script fitted them to its levels and r²SCAN's", "program": "The DFT code and BoltzTraP2 26.3.1", "known_error": "In our tests on 16 doped crystals with gaps under 1 eV in r²SCAN, it missed 66 measured coefficients by 20 μV/K in the median, and nine in ten by under 70. Our checks add no k-points between the lines that a note describes, so a value can occasionally be off by several times what they show, above all where many bands cross near an edge, as in a supercell."}, "notes": ["Each mass is that of one parabolic band with as many electrons and the same conductivity or Seebeck coefficient. Those are of the electrons alone, and count the undoped crystal's own among them.", "While one sign of carrier conducts, the coefficient depends on how the relaxation time changes with energy, and not on its length. The second set of values has scattering in proportion to the density of states, which in doped crystals missed measurements by more, nearly always falling short, and sometimes had the wrong sign.", "Doping only moves the Fermi level in the static crystal's bands, which is crude at 10²¹ per cm³. Phonon drag and polarons are left out, and whether the crystal can be so doped or so heated isn't calculated."], "caution": "Some of these results are doubtful; see the notes after them.", "structure": {"cell": {"a": 5.438, "b": 3.762, "c": 9.494, "beta": 97.56}, "sites": [["Zr", "2e", 0.2144, 0.25, 0.3435], ["Se", "2e", 0.0445, 0.25, 0.8267], ["Se", "2e", 0.6141, 0.25, 0.8326], ["Se", "2e", 0.737, 0.25, 0.4456]], "relaxed_in": "r²SCAN+rVV10", "starting_structure": "a measured one from the Crystallography Open Database"}, "values": {"net_doping_per_cm3": [1e+18, 1e+19, 1e+20, 1e+21], "seebeck_coefficient_microvolt_per_K": {"300 K": [-535, -340, -166, -42], "600 K": [-628, -431, -237, -89], "900 K": [-572, -483, -289, -125]}, "seebeck_coefficient_with_scattering_by_density_of_states_microvolt_per_K": {"300 K": [-466, -273, -121, 12], "600 K": [-580, -384, -200, -26], "900 K": [-511, -432, -240, -67]}, "seebeck_coefficient_by_axis_microvolt_per_K": {"best conducting": {"300 K": [-539, -344, -168, -41], "600 K": [-631, -433, -239, -87], "900 K": [-656, -485, -289, -123]}, "second": {"300 K": [-470, -273, -88, -75], "600 K": [-542, -344, -151, -146], "900 K": [314, -492, -343, -194]}, "third": {"300 K": [-543, -347, -169, null], "600 K": [-640, -447, -256, null], "900 K": [-379, -394, null, null]}}, "conductivity_over_relaxation_time_1e18_per_ohm_m_s": {"300 K": [0.076, 0.75, 7.5, 72], "600 K": [0.075, 0.75, 7.5, 71], "900 K": [0.093, 0.74, 7.3, 70]}, "conductivity_over_relaxation_time_by_axis_1e18_per_ohm_m_s": {"best conducting": {"300 K": [0.21, 2.1, 21, 210], "600 K": [0.21, 2.1, 21, 200], "900 K": [0.25, 2.1, 21, 200]}, "second": {"300 K": [0.013, 0.13, 0.83, 5.6], "600 K": [0.007, 0.068, 0.54, 6.8], "900 K": [0.022, 0.062, 0.61, 8.0]}, "third": {"300 K": [0.0049, 0.05, 0.51, null], "600 K": [0.0053, 0.053, 0.53, null], "900 K": [0.0063, 0.045, null, null]}}, "undoped_seebeck_coefficient_microvolt_per_K": {"600 K": -324, "900 K": -281}, "undoped_seebeck_coefficient_with_scattering_by_density_of_states_microvolt_per_K": {"600 K": -208, "900 K": -206}, "undoped_seebeck_coefficient_by_axis_microvolt_per_K": {"best conducting": {"600 K": -898, "900 K": -666}, "second": {"600 K": 877, "900 K": 615}, "third": {"600 K": -10, "900 K": 70}}, "undoped_conductivity_over_relaxation_time_1e18_per_ohm_m_s": {"600 K": 0.0013, "900 K": 0.049}, "undoped_conductivity_over_relaxation_time_by_axis_1e18_per_ohm_m_s": {"best conducting": {"600 K": 0.0026, "900 K": 0.1}, "second": {"600 K": 0.0012, "900 K": 0.042}, "third": {"600 K": 0.00015, "900 K": 0.0045}}, "undoped_carriers_of_each_sign_per_cm3": {"600 K": 1.1e+16, "900 K": 4.6e+17}, "fermi_level_above_the_conduction_band_bottom_eV": {"300 K": [-0.09, -0.03, 0.05, 0.27], "600 K": [-0.24, -0.12, 0.01, 0.25], "900 K": [-0.4, -0.23, -0.04, 0.23]}, "conductivity_mass_in_electron_masses": {"300 K": [0.37, 0.37, 0.37, 0.39], "600 K": [0.38, 0.38, 0.38, 0.4], "900 K": [0.38, 0.38, 0.38, 0.4]}, "seebeck_mass_in_electron_masses": {"300 K": [1.4, 1.4, 1.5, 1.4], "600 K": [1.4, 1.4, 1.4, 1.6], "900 K": [1.4, 1.4, 1.4, 1.6]}, "highest_power_factor_over_relaxation_time_1e10_W_per_m_K2_s": {"300 K": 22, "600 K": 56, "900 K": 110}, "doping_at_that_power_factor_per_cm3": {"300 K": 2e+20, "600 K": 1e+21, "900 K": 1e+21}, "seebeck_coefficient_at_that_power_factor_microvolt_per_K": {"300 K": -132, "600 K": -89, "900 K": -125}, "with_a_coefficient_of_at_least_100_microvolt_per_K": {"highest_power_factor_over_relaxation_time_1e10_W_per_m_K2_s": {"600 K": 51}, "doping_at_that_power_factor_per_cm3": {"600 K": 3e+20}, "seebeck_coefficient_at_that_power_factor_microvolt_per_K": {"600 K": -147}}, "gap_of_these_bands_eV": 0.93}, "ground_state": {"method": "r²SCAN+rVV10", "program": "dft", "energy_above_hull_meV_per_atom": 0, "magnetic_order": "none"}, "notes_on_the_results": {"notes": ["The bands are r²SCAN's, corrected by a fit to HSE06's own levels at 39 k-points. Near the edges the fit misses a point that is left out of it by about 3 meV, on average.", "The bands have a gap of 0.93 eV, against a gap of 0.56 eV in r²SCAN with spin–orbit coupling. HSE06 was made self-consistent on a thin k-mesh, which can widen a narrow gap by about 0.05 eV.", "Within 0.3 eV of their bottom, the conduction bands have minima at the zone-boundary point k = (0.5, 0, 0) (one valley), at the zone-boundary point k = (0, 0, 0.5) (one valley, 0.28 eV higher) and at the zone-boundary point k = (0.5, 0, −0.5) (one valley, 0.28 eV higher). Here k is in the reciprocal axes of the conventional cell. Valleys with a barrier of under 15 meV between them count as one. Where two bands cross, the interpolation can make the crossing look like a valley.", "The sums count the calculated bands' states within 1.2 eV of the band edges, with BoltzTraP2's limit on the Fermi function's argument (fd._FD_XMAX) set to 60. For the second set, our script finds the mean squared velocity at each energy in bins of 0.005 meV, on up to eight randomly shifted k-meshes.", "BoltzTraP2 interpolated the bands from 1,353 k-points that symmetry leaves distinct, and misses further points near the edges by about 1 meV. The crystal's lattice planes lie up to 9.4 Å apart, so each k-point near a band edge was put on a line of 12 across the zone, at right angles to those planes. As a check, the sums were repeated with lines of half as many, and with a Fourier series that is smoother from one line to the next, each time with other random shifts. That changes the given tables of Seebeck coefficients and conductivities by 4% or less, with a coefficient's size taken as at least 86 μV/K and at most 500. The values along an axis are null wherever it conducts under 2% as well as the best, since the fit's errors of a few meV can exceed the bands' own dispersion along it.", "The undoped crystal's own electrons and holes change the coefficient by 10 μV/K or more up to 10¹⁸ per cm³ at 900 K, and the second set's often at heavier doping and lower temperature too. Those values hang on the gap, and on giving electrons and holes the same relaxation time.", "The undoped values hang on the gap, and the coefficient above all on the assumption that electrons and holes have the same relaxation time. At 600 K they hold only for a perfect crystal, since a real one's defects can outnumber so few carriers. At 300 K so few carriers cross the gap that they aren't given.", "The values without an axis are for grains of all orientations side by side. In so low a symmetry the axes are the conductivity's principal ones, which are found anew at each doping and temperature. It can conduct under 5% as well along the second and along the third as it does at best, so the coefficient there is of little use, and a few carriers of the other sign can set it.", "The highest power factor is sought among the dopings of 10¹⁷ to 10²¹ per cm³ that give the coefficient the carriers' own sign, and leave the Fermi level within 0.5 eV of the gap. At 600 and 900 K it is still rising at one of those limits. At 600 K its coefficient is under 100 μV/K in size, so the carriers' own conduction of heat would leave a poor thermoelectric.", "The remaining notes are on the crystal's structure and ground state.", "At its size, the gap in r²SCAN+rVV10 is typically 20 to 40% too narrow, by our tests, and can be under half the real one."]}, "run_times": {"this_property": ["r²SCAN single point, 2 runs (8 atoms): 4 s (48 k-points) and 11 s (210 k-points) on 4 vCPUs (AMD EPYC).", "r²SCAN single point with band energies (8 atoms, 120 k-points, bands at 191 k-points): 12 s on 16 vCPUs (Intel Xeon).", "r²SCAN single point with band energies, 3 runs (8 atoms, 120 k-points): from 8 s (bands at 11 k-points) to 12 s (bands at 19 k-points) on 4 vCPUs (AMD EPYC), summing to 30 s.", "r²SCAN+SOC single point with band energies, 17 runs (8 atoms, 120 k-points): from 23 s (bands at 8 k-points) to 5.9 min (bands at 121 k-points) on 16 vCPUs, summing to 33 min.", "Gaussian-process model of a hybrid's correction to the bands, 3 runs: 2 s each on 4 vCPUs (AMD EPYC), summing to 6 s.", "HSE06+SOC single point with band energies, 2 runs (8 atoms, 18 k-points, light settings): 5.6 min (bands at 13 k-points) and 7.5 min (bands at 18 k-points) on 16 vCPUs (AMD EPYC).", "BoltzTraP2, band interpolation and Boltzmann transport (8 atoms, 10 bands, 1,353 irreducible k-points): 96 s on 16 vCPUs (AMD EPYC).", "BoltzTraP2, band interpolation and Boltzmann transport, 2 runs (8 atoms, 10 bands): 69 s (1,353 irreducible k-points) and 88 s (1,128 irreducible k-points) on 4 vCPUs (AMD EPYC).", "BoltzTraP2, band interpolation and search for valleys (8 atoms, 10 bands, 630 irreducible k-points): 49 s on 4 vCPUs (AMD EPYC).", "Together these used 13 vCPU-hours."]}}